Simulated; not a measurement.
{"formula": "Sr2Cu3Ge5", "space_group": "Ibam", "property": "orbital make-up of the electronic states", "method": {"name": "r²SCAN, with Löwdin's projections of the states", "program": "our DFT code", "known_error": "In our tests on 61 crystals, our DFT code and VASP agreed within 0.05 eV on a centre and 1 point on a share nine times in ten, but another choice of orbitals often changes a share by 10 to 60% of itself, and typically moves a centre by 0.1 eV, or by 0.3 for an early metal's d and 0.7 for a metal's p."}, "notes": ["Our DFT code projects the states on free atoms' orbitals, made orthogonal by Löwdin's method, and our own script averages over energy, so counts and shares are approximate.", "A shell's centre is the mean energy of the middle 80% of its filled states, over all its element's atoms, and its marks are the means around their 10% and 90% points. Its count includes its share of the bonds, so a formally empty shell has one too.", "Energies are from the Fermi level, and states are counted down to −12 eV, or −17 for Ge 4s and Ge 4p. A shell may have gaps between its marks, so its centre is a mean and needn't be a level. Weight in a distant band can pull a mark far out, and the centre too.", "Densities of states are of both spins, and are converged to about 5%, except beside narrow peaks and in dips. Those at the Fermi level are averaged over about 0.1 eV, so beside a steep edge they take in its tail.", "The rest of the states lies in shells that aren't named, such as most elements' outer s, or in no orbital, as between the atoms. Most metals' empty p shells aren't projected on, so their neighbours' counts and shares take in part of that weight.", "The empty d shell of Sr is projected on for the shares, and not for the counts.", "The d shell of Sr is wide enough to take in part of the neighbours' states, so its weight at the Fermi level can be too high."], "structure": {"cell": {"a": 10.349, "b": 12.145, "c": 6.049}, "sites": [["Sr", "8j", 0.2434, 0.3738, 0], ["Cu", "4a", 0, 0, 0.25], ["Cu", "8j", 0.1221, 0.6311, 0], ["Ge", "4b", 0.5, 0, 0.25], ["Ge", "8g", 0, 0.2419, 0.25], ["Ge", "8j", 0.1411, 0.1145, 0]], "relaxed_in": "r²SCAN", "starting_structure": "a calculated one from the Alexandria database"}, "values": {"filled_shells": {"Cu 3d": {"electrons_per_atom": 9.7, "centre_eV": -3.43, "lower_mark_eV": -4.2, "upper_mark_eV": -2.4}, "Ge 4s": {"electrons_per_atom": 1.6, "centre_eV": -8.54, "lower_mark_eV": -11.4, "upper_mark_eV": -2.8}, "Ge 4p": {"electrons_per_atom": 3.2, "centre_eV": -3.2, "lower_mark_eV": -7.3, "upper_mark_eV": -0.7}}, "states_at_the_fermi_level_per_eV_per_atom": 0.27, "mean_states_per_eV_per_atom_in_ranges_from_the_fermi_level": {"−1.5 to 0 eV": 0.37, "−0.3 to 0 eV": 0.3, "0 to 0.3 eV": 0.26, "0 to 1.5 eV": 0.25}, "shares_at_the_fermi_level_percent": {"Ge 4p": 58, "Sr 4d": 15, "Cu 3d": 11, "Ge 4s": 7, "the rest": 9}, "states_at_the_fermi_level_per_eV_per_atom_of_its_element": {"Sr 4d": 0.2, "Cu 3d": 0.1, "Ge 4s": 0.038, "Ge 4p": 0.32}}, "ground_state": {"method": "r²SCAN", "program": "our DFT code", "energy_above_hull_meV_per_atom": 35, "magnetic_order": "none"}, "notes_on_the_results": {"notes": ["Within 1.5 eV of the Fermi level the density of states, per eV and atom and averaged over about 0.1 eV, is highest (0.46) at the lower end of that range. Within 1.5 eV of the Fermi level it is lowest (0.21) at +0.65 eV."]}, "run_times": {"this_property": ["Our DFT code, r²SCAN single point with density of states, 2 runs (20 atoms, 7×7×7 k-mesh, 13×13×13 k-mesh for the density of states): 3.5 to 3.8 min each on 16 vCPUs (Intel Xeon).", "Of these, the runs added for the analysis of the shells (methods run: r²SCAN) used 61 vCPU-minutes.", "Of these, the runs added for the analysis of the Fermi level (methods run: r²SCAN) used 55 vCPU-minutes.", "A calculation may also rest on runs that weren't added for it."]}}